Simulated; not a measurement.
{"formula": "Ho2MgSe4", "space_group": "Fd-3m", "property": "large polarons", "method": {"name": "r²SCAN+rVV10, by Fröhlich's model and Feynman's solution of it, from the band masses, the Born charges and the vibrations at Γ, with the response to a field in r²SCAN", "program": "our DFT code", "known_error": "In our tests on six simple semiconductors and halides, the electrons' coupling lay within 20% of the value that follows from measurements in five (listed by Devreese, arXiv:cond-mat/0004497) and was half of it in CuCl (whose measured phonon we took from memory), and holes, edges of d or f bands and compounds of Pb, Bi or Po weren't tested; none of those tests used our PAW files with 4f in the core."}, "notes": ["Spin–orbit coupling is left out. Where an edge is made of the levels of Se, other than s levels, it can change that carrier's mass severalfold, and the other values change with the mass.", "With 4f held in the core, the band edges are those of the other electrons, and the real crystal may have a 4f level between them.", "Masses are in electron masses, at the polar phonons' energy from each band edge, and α is the Fröhlich coupling. The model leaves out short-range forces, which can trap a carrier whatever its α.", "The remaining notes are on the crystal's structure and ground state.", "Ho is calculated as trivalent, with its 4f electrons held in the core, so their moment and levels are left out. Its PAW file is pslibrary's, regenerated with an added f projector that was set by agreement with VASP.", "The gap in r²SCAN+rVV10 is typically 20 to 30% too narrow, by our tests."], "caution": "The crystal's structure or ground state is in some doubt; see the notes after the results.", "values": {"electron_frohlich_coupling": 1.31, "electron_polaron_binding_meV": 37, "electron_polaron_mass_m_e": 0.47, "hole_frohlich_coupling": 1.95, "hole_polaron_binding_meV": 56, "hole_polaron_mass_m_e": 1.4, "mean_longitudinal_polar_phonon_meV": 28}, "structure": {"origin_choice": 2, "cell": {"a": 11.526}, "sites": [["Ho", "16c", 0, 0, 0], ["Mg", "8b", 0.375, 0.375, 0.375], ["Se", "32e", 0.2455, 0.2455, 0.2455]], "relaxed_in": "r²SCAN+rVV10", "starting_structure": "a calculated one from the Materials Project"}, "ground_state": {"method": "r²SCAN+rVV10", "program": "our DFT code", "energy_above_hull_meV_per_atom": 6, "magnetic_order_without_4f_moments": "none"}, "notes_on_the_results": {"notes": ["ε∞ is 5.67 and ε₀ is 12.5, and 1/ε∞ − 1/ε₀, as a mean over directions, is 0.0967. The longitudinal polar modes that screen most lie between 20 and 36 meV.", "Electrons, at Γ: the conductivity mass is 0.37, and α uses ⟨√m⟩² = 0.37. Summed over the polar modes, α is 1.31, and with a mean phonon of 28 meV the length √(ħ/2mω) is 19.2 Å. The polaron is bound by 37.3 meV, and its mass is 0.47.", "Holes, at Γ: the conductivity mass is 0.96, and α uses ⟨√m⟩² = 0.82, over 3 bands. Summed over the polar modes, α is 1.95, and with a mean phonon of 28 meV the length √(ħ/2mω) is 12.9 Å. The polaron is bound by 56.1 meV, and its mass is 1.4. The bands' mixing, which is left out, would make the polaron heavier. By direction and band, the masses run from about 0.21 to 2.2 or more, so one mass stands for them only roughly.", "The remaining notes are on the crystal's structure and ground state.", "Learned potentials relaxed some other structures of this formula and put them higher, and DFT didn't calculate them, so one may still be lower."]}, "run_times": {"this_property": ["Our DFT code, r²SCAN+rVV10 finite-difference Γ-point phonons with their ground state (14 atoms, 4×4×4 k-mesh): 2.1 min on 16 vCPUs (AMD EPYC).", "Our DFT code, r²SCAN DFPT permittivity and Born charges with their ground state (14 atoms, 4×4×4 k-mesh, 6×6×6 k-mesh for the field's response in a reduced basis): 3.5 min on 16 vCPUs (AMD EPYC).", "Our DFT code, r²SCAN+rVV10 single point with band energies (14 atoms, 3×3×3 k-mesh, bands at 49 k-points): 11 s on 16 vCPUs (AMD EPYC).", "Together these used 93 vCPU-minutes."]}}